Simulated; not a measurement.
{"formula": "CuAlAsO", "space_group": "P4/nmm", "property": "relaxed structure and formation energy", "method": {"name": "r²SCAN", "program": "dft", "known_error": "On compounds other than oxides and halides in our tests, it missed measured formation enthalpies by 0.06 eV per atom and volumes by 1.6% on average. Its competing phases and elements may have used any of our builds. Put on one zero, their energies agreed within 0.13 meV per atom in nine of ten, but about one magnetic run in fifty ended in another state."}, "notes": ["A learned potential took the relaxation's first steps, and DFT finished it. No distortion of lower symmetry was looked for, except any that an order of spins or orbitals brings, so the crystal may be unstable against one.", "The hull is built from a list of measured and predicted phases of these elements, in the same method. Most of those were relaxed by a learned potential and then loosely by DFT, which in a few left the potential's cell as it was.", "In our tests the cohesive energies of 22 transition metals missed by 0.4 eV per atom on average, and a compound carries its elements' errors in proportion.", "The states at the Fermi level are averaged over about 0.1 eV.", "The formation energy is relative to fcc Cu, fcc Al, black As (not its usual form) and O₂ molecules.", "Our list of phases has no other structure of this formula, so none was compared."], "caution": "Some of these results are doubtful; see the notes after them.", "values": {"formation_energy_eV_per_atom": -1.069, "energy_above_hull_meV_per_atom": 416, "cohesive_energy_eV_per_atom": 4.37, "band_gap_eV": 0.0, "states_at_fermi_level_per_eV_per_atom": 0.18, "unenhanced_sommerfeld_coefficient_mJ_per_K2_per_mol_of_atoms": 0.43, "density_g_per_cm3": 5.57, "volume_Å3_per_atom": 13.53, "magnetic_order": "none", "dimensions_of_bonding": 3, "is_polar": false, "nearest_neighbours_Å": {"Al–O": 1.91, "Cu–Cu": 2.44, "Cu–As": 2.48}, "neighbours": {"Cu": "4 Cu at 2.44 Å and 4 As at 2.48 Å", "Al": "4 O at 1.91 Å, 4 Al at 2.94 Å and 4 As at 3.12 Å [AlO₄As₄ square antiprism; 1 more As at 3.59 Å]", "As": "4 Cu at 2.48 Å and 4 Al at 3.12 Å", "O": "4 Al at 1.91 Å"}, "lowest_mixture_of_other_formulas": [{"formula": "Al2O3", "space_group": "R-3c", "share_of_atoms": 0.417, "formation_energy_eV_per_atom": -3.308, "structure_is_from": "the Materials Project"}, {"formula": "Cu", "share_of_atoms": 0.233}, {"formula": "CuAs10", "space_group": "P-1", "share_of_atoms": 0.183, "formation_energy_eV_per_atom": -0.011, "structure_is_by_analogy": true}, {"formula": "AlAs", "space_group": "F-43m", "share_of_atoms": 0.167, "formation_energy_eV_per_atom": -0.626, "structure_is_from": "the Materials Project"}], "energy_above_that_mixture_meV_per_atom": 416}, "structure": {"origin_choice": 2, "cell": {"a": 3.447, "c": 9.11}, "sites": [["Cu", "2a", 0.75, 0.25, 0], ["Al", "2c", 0.25, 0.25, 0.4102], ["As", "2c", 0.25, 0.25, 0.8041], ["O", "2b", 0.75, 0.25, 0.5]], "relaxed_in": "r²SCAN", "before_relaxation": {"source": "a calculated one from the Open Quantum Materials Database", "space_group": "P4/nmm", "origin_choice": 2, "cell": {"a": 3.453, "c": 9.08}, "sites": [["Cu", "2a", 0.75, 0.25, 0], ["Al", "2c", 0.25, 0.25, 0.4078], ["As", "2c", 0.25, 0.25, 0.7999], ["O", "2b", 0.75, 0.25, 0.5]]}}, "notes_on_the_results": {"notes": ["In a separate calculation of its elastic constants at 0 K, a strain lowered the structure's energy, so it came out mechanically unstable. These values are for it undistorted.", "Through its 4 As, Cu shares edges with 4 Cu and 4 Al, and corners with 4 Cu (Cu–As–Cu 88°) and 8 Al. Through its 4 As and 4 O, Al shares faces with 4 Al, edges with 4 Cu and 4 Al, and corners with 8 Cu and 4 Al.", "The strongest bonds, judged by their lengths, form layers, but the longer bonds between those, of which the shortest is Al–As at 3.12 Å, add up to enough for the network to count as three-dimensional.", "No moments survive from a start with parallel spins."]}, "run_times": {"relaxation_and_ground_state": ["The learned potential PET-MAD, first guess at the structure, which DFT may not use (8 atoms): 5 s on 4 vCPUs (AMD EPYC).", "r²SCAN single point, 3 runs (8 atoms): from 7 s (384 k-points, light settings) to 10 s (384 k-points, spin-polarised, light settings) on 4 vCPUs (AMD EPYC), summing to 25 s.", "r²SCAN relaxation (8 atoms, 324 k-points, 6 steps): 14 s on 4 vCPUs (AMD EPYC).", "r²SCAN relaxation (8 atoms, 784 k-points, 6 steps): 10 s on 16 vCPUs (AMD EPYC).", "r²SCAN single point with band energies (8 atoms, 384 k-points, bands at 205 k-points): 13 s on 4 vCPUs (AMD EPYC).", "Together these used 6.5 vCPU-minutes."]}}